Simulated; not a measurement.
{"formula": "La3Mg3IrIn2", "space_group": "P-62m", "property": "orbital make-up of the electronic states", "method": {"name": "r²SCAN, with Löwdin's projections of the states", "program": "our DFT code", "known_error": "In our tests on 61 crystals, our DFT code and VASP agreed within 0.05 eV on a centre and 1 point on a share nine times in ten, but another choice of orbitals often changes a share by 10 to 60% of itself, and typically moves a centre by 0.1 eV, or by 0.3 for an early metal's d and 0.7 for a metal's p."}, "notes": ["Our DFT code projects the states on free atoms' orbitals, made orthogonal by Löwdin's method, and our own script averages over energy, so counts and shares are approximate.", "A shell's centre is the mean energy of the middle 80% of its filled states, over all its element's atoms, and its marks are the means around their 10% and 90% points. Its count includes its share of the bonds, so a formally empty shell has one too.", "Energies are from the Fermi level, and states are counted down to −12 eV, or −17 for La 5d, In 5s and In 5p. A shell may have gaps between its marks, so its centre is a mean and needn't be a level. Weight in a distant band can pull a mark far out, and the centre too.", "Densities of states are of both spins, and are converged to about 5%, except beside narrow peaks and in dips. Those at the Fermi level are averaged over about 0.1 eV, so beside a steep edge they take in its tail.", "The rest of the states lies in shells that aren't named, such as most elements' outer s, or in no orbital, as between the atoms. Most metals' empty p shells aren't projected on, so their neighbours' counts and shares take in part of that weight.", "The d shell of La is wide enough to take in part of the neighbours' states, so its weight in the filled states and at the Fermi level can be too high.", "The f shell of La is empty in the free atom, so its count is mixed in from other states, and its weight in the filled states and at the Fermi level depends much on the projection.", "These states are calculated without spin–orbit coupling, which would split In 5p and Ir 5d."], "caution": "The crystal's structure or ground state is in some doubt; see the notes after the results.", "structure": {"cell": {"a": 7.547, "c": 4.918}, "sites": [["La", "3f", 0.3764, 0, 0], ["Mg", "3g", 0.7744, 0, 0.5], ["Ir", "1a", 0, 0, 0], ["In", "2d", "1/3", "2/3", 0.5]], "relaxed_in": "r²SCAN", "starting_structure": "a calculated one from the Open Quantum Materials Database"}, "values": {"filled_shells": {"La 5d": {"electrons_per_atom": 2.3, "centre_eV": -1.64, "lower_mark_eV": -4.4, "upper_mark_eV": -0.2}, "La 4f": {"electrons_per_atom": 0.2, "centre_eV": -1.4, "lower_mark_eV": -3.0, "upper_mark_eV": -0.2}, "Ir 5d": {"electrons_per_atom": 8.2, "centre_eV": -2.44, "lower_mark_eV": -3.1, "upper_mark_eV": -1.4}, "In 5s": {"electrons_per_atom": 1.3, "centre_eV": -5.24, "lower_mark_eV": -6.1, "upper_mark_eV": -3.0}, "In 5p": {"electrons_per_atom": 2.7, "centre_eV": -1.15, "lower_mark_eV": -3.3, "upper_mark_eV": -0.2}}, "states_at_the_fermi_level_per_eV_per_atom": 1.03, "mean_states_per_eV_per_atom_in_ranges_from_the_fermi_level": {"−1.5 to 0 eV": 0.74, "−0.3 to 0 eV": 0.98, "0 to 0.3 eV": 0.67, "0 to 1.5 eV": 0.57}, "shares_at_the_fermi_level_percent": {"La 5d": 52, "In 5p": 27, "Ir 5d": 4, "La 4f": 3, "the rest": 14}, "states_at_the_fermi_level_per_eV_per_atom_of_its_element": {"La 5d": 1.6, "La 4f": 0.095, "Ir 5d": 0.33, "In 5s": 0.023, "In 5p": 1.25}}, "ground_state": {"method": "r²SCAN", "program": "our DFT code", "energy_above_hull_meV_per_atom": 43, "magnetic_order": "ferromagnetic", "kind_of_order_is_decided_in_this_method": false}, "notes_on_the_results": {"notes": ["Within 1.5 eV of the Fermi level the density of states, per eV and atom and averaged over about 0.1 eV, is highest (1.04) at −0.05 eV. It stays above half of that from −1.08 to +0.23 eV. Within 1.5 eV of the Fermi level it is lowest (0.39) at +1.00 eV.", "The remaining notes are on the crystal's structure and ground state.", "DFT often gives a metal weak moments that the real one lacks, so this one's may not be real."]}, "run_times": {"this_property": ["Our DFT code, r²SCAN single point with density of states, 2 runs (9 atoms, 1,400-point k-mesh for the density of states, spin-polarised): 74 s (252 k-points) and 86 s (704 k-points) on 16 vCPUs (AMD EPYC)."]}}